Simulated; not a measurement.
{"formula": "HfCoGe", "space_group": "Pnma", "property": "a calculation that gave no result", "of": {"calculation": "magnetocrystalline anisotropy", "settings": {"functional": "r2SCAN", "self-consistent": false}}, "method": {"name": "magnetocrystalline anisotropy, for the crystal as relaxed in r²SCAN", "program": "dft"}, "notes": ["The remaining notes are on the crystal's structure and ground state.", "r²SCAN can give a metal moments that are too large, or that the real one lacks, and can choose the wrong order."], "caution": "The crystal's structure or ground state is in some doubt; see the notes after the results.", "structure": {"cell": {"a": 6.437, "b": 3.98, "c": 7.08}, "sites": [["Hf", "4c", 0.0019, 0.25, 0.2016], ["Co", "4c", 0.1523, 0.25, 0.5645], ["Ge", "4c", 0.2766, 0.25, 0.8935]], "relaxed_in": "r²SCAN", "starting_structure": "a calculated one from the Materials Project"}, "ground_state": {"method": "r²SCAN", "program": "dft", "energy_above_hull_meV_per_atom": 0, "magnetic_order": "ferromagnetic"}, "notes_on_the_results": {"notes": ["The anisotropy is not settled, since the spins' response to spin–orbit coupling comes out unstable. An unstable response may be the method's fault, or the calculated collinear order may be no minimum.", "The remaining notes are on the crystal's structure and ground state.", "Learned potentials relaxed some other structures of this formula and put them higher, and DFT didn't calculate them, so one may still be lower."]}, "run_times": {"this_calculation": ["r²SCAN single point with force-theorem magnetic anisotropy, stopped by an error, 3 runs (12 atoms, 250 k-points, spin-polarised): 68 s to 2.5 min each on 16 vCPUs (AMD EPYC), summing to 5.9 min."]}}